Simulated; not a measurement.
{"formula": "Ba2CrTaO6", "space_group": "Fm-3m", "property": "band gap and magnetic moments under pressure", "method": {"name": "r²SCAN+U (U = 1 eV on Cr), from cells of slightly less and more volume with the shape and atoms relaxed, at 0 K", "program": "dft", "known_error": "In our tests of r²SCAN on nine mostly stiff crystals without moments, the gap's dE/d ln V was on average 1.0 eV from the measured one and its dE/dP 7 meV per GPa, though a soft crystal's error per GPa can be many times that, and those tests say nothing of a magnet's slopes."}, "notes": ["The slopes leave out spin–orbit coupling, which can change them.", "The remaining notes are on the crystal's structure and ground state.", "In our tests on oxides, the gap in r²SCAN with a U missed measured ones by 0.5 eV on average, and was about as often too wide as too narrow.", "r²SCAN+U can choose the wrong magnetic order, or give one to a crystal that really has none."], "caution": "Some of these results are doubtful; see the notes after them.", "values": {"gap_slope_with_pressure_meV_per_GPa": null, "gap_slope_with_log_volume_eV": null, "least_direct_gap_slope_with_log_volume_eV": null, "log_moment_slope_with_log_volume": 0.24, "hydrostatic_bulk_modulus_GPa": 173}, "structure": {"cell": {"a": 8.061}, "sites": [["Ba", "8c", 0.25, 0.25, 0.25], ["Cr", "4a", 0, 0, 0], ["Ta", "4b", 0.5, 0.5, 0.5], ["O", "24e", 0.2519, 0, 0]], "relaxed_in": "r²SCAN+U (U = 1 eV on Cr)", "starting_structure": "a calculated one from the Alexandria database"}, "ground_state": {"method": "r²SCAN+U", "program": "dft", "energy_above_hull_meV_per_atom": 0, "band_gap_eV": 2.79, "band_gap_with_spin_orbit_eV": 2.78, "magnetic_order": "antiferromagnetic"}, "notes_on_the_results": {"notes": ["With 2% less and more volume (steps of 0.02 in ln V), and the shape and atoms relaxed, in the same magnetic order, the pressure changes by +3.62 and −3.30 GPa, which is a bulk modulus of 173 GPa.", "The r²SCAN+U gap changes by −79 meV when squeezed and by +6 meV when stretched. Those make no single slope. The squeezed side alone gives a dE/d ln V of 3.97 eV and the stretched side 0.32, and neither counts as a result.", "The least direct gap changes by +12 meV when squeezed and by −84 meV when stretched. Those make no single slope. The squeezed side alone gives a dE/d ln V of −0.58 eV and the stretched side −4.22, and neither counts as a result.", "The integral of the spin density's size, which is 0.31 μB per atom, changes by −0.47% when squeezed and by +0.49% when stretched, so d ln m/d ln V is 0.24.", "The remaining notes are on the crystal's structure and ground state.", "In rougher runs, whose k-points may differ, another magnetic order lies only 1.8 meV per Cr above the one that is given, and has a gap in r²SCAN+U that is about 0.5 eV wider."]}, "run_times": {"this_property": ["r²SCAN+U relaxation in a fixed cell, 5 runs (20 atoms, 150 k-points, spin-polarised): from 9 s (1 step) to 21 s (3 steps) on 16 vCPUs (AMD EPYC), summing to 77 s.", "r²SCAN+U single point with band energies, 3 runs (20 atoms, 150 k-points, spin-polarised): from 11 s (bands at 16 k-points) to 15 s (bands at 28 k-points) on 16 vCPUs (AMD EPYC), summing to 39 s.", "Together these used 31 vCPU-minutes."]}}